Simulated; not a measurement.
{"step": "CH3C(N)NC(CH2)CHO* + O* → CH3C(N)NC(CH2)CO* + OH*", "face": "Cu(111)", "about": "Part of a network of reactions for the thermal atomic layer deposition of Cu on itself. The slab was cut from the crystal at rev-vdW-DF2's lattice (a = 3.608 Å), and is 6.2 Å thick, with its lowest 50% of atoms held. In rev-vdW-DF2's tests of this slab with Cl, CO and an adatom, a finer k-mesh than the energies' moved an energy of adsorption by up to 0.02 eV (1.4%), a wider cell (where the site was the same) by 0.03 eV (2.2%), and more held layers by 0.04 eV (3.0%), where the percentages are of those energies' mean size.", "method": "Plane-wave PAW DFT in our DFT code. rev-vdW-DF2 made the structures and vibrations, from starts that learned potentials proposed, and r²SCAN+rVV10, optB88-vdW and RPBE are single points on those structures. optB88-vdW is close kin to rev-vdW-DF2, so their agreement shows little, and RPBE has no dispersion, so it binds large fragments too weakly. A star marks what is adsorbed. Each fragment is alone in its cell on a clean face, where a film that grows is crowded and rough. Energies are electronic, with no zero-point energy unless they say so. The slab is Cu64, with its lowest 32 atoms held, in a cell of 0.90 nm² by 22.5 Å, with a dipole correction. Its k-mesh is 2×2 shifted for structures and 4×4 shifted for energies, which are extrapolated from a Gaussian smearing of 0.2 eV. Each energy had a search for lower electronic states. rev-vdW-DF2's also tested for a magnet, and the other methods have spin only where it found one. Wavenumbers are with the slab held still, so by the reduced mass the stretch of a bond to one of its atoms is too low, by up to about half where that atom is much the lighter. Reactants and products are each at their lowest found, and apart, from runs that aren't among those timed here. Atoms count as bonded within 1.22 times the sum of their covalent radii plus 0.1 Å, and hollows of different stacking aren't told apart.", "search": "The learned potential PET-MAD began 18 scans and 40 guesses with the bonds half made, and refined the lowest, which it also tried at 24 other places. Another learned potential climbed from 32 copies of the lowest tops. DFT tried 4 of the lowest paths, and a lower one may exist. Moves between sites and conformers are taken to be faster than the step. One calculator jumped between all these structures, which is the likely cause of any warning on its trajectory's energy.", "known_errors": ["Against 15 barriers of small molecules on Ru, Rh, Ir and NiAl, derived from measurements (three are those of functionals that match molecular beams, one of them RPBE), the mean absolute error was 0.41 eV (46% of the mean size) in rev-vdW-DF2, 0.50 (55%) in r²SCAN+rVV10, 0.35 (39%) in optB88-vdW and 0.16 (18%) in RPBE. On average rev-vdW-DF2 put the 7 from the gas 0.56 eV (77%) too low, the 5 splittings on the surface 0.29 eV (31%) too low and the 3 recombinations 0.28 eV (22%) too high. In rev-vdW-DF2, 29 differences between them of over 0.2 eV (0.87 on average) were 58% off, and 86% had the right sign. So rev-vdW-DF2 missed our pass mark (0.2 eV and 25%, with differences under 50% off and 85% right in sign). RPBE met it. Trends between faces are barely tested. No measured case had a halogen, a precursor or a large ligand, or was on Mo or a silicide.", "A random 162 steps were searched again on PET-MAD alone, about three times as hard and from another seed. In rev-vdW-DF2 its top was over 0.1 eV lower (about 14% of a typical barrier) in 24, and that much higher in 11. Only 10 of the lower ones were converged saddles that lead to the products, and those were at most 0.5 eV lower.", "As a test of the program alone, VASP made r²SCAN+rVV10 single points on the same structures for 1099 steps of smaller fragments without spin. Its barriers differed from our DFT code's by a mean 0.004 eV (0.6% of their mean size), and by at most 0.03."], "outcome": "The top is a saddle that was converged on DFT's forces, with a negative curvature along its mode. DFT relaxations from its two sides gave the structures before and after it. Those could stop at 0.05 eV/Å, so either may be a shelf and no true minimum.", "top_above_the_reactants_eV": {"rev-vdW-DF2": 0.9, "r²SCAN+rVV10": 1.05, "optB88-vdW": 0.94, "RPBE": 0.88, "range": "0.17 eV, 18% of their mean size (0.15 eV without RPBE)"}, "reaction_energy_eV": {"rev-vdW-DF2": -0.05, "r²SCAN+rVV10": -0.03, "optB88-vdW": -0.02, "RPBE": -0.08, "range": "0.06 eV, of values near zero (0.03 eV without RPBE)", "signs": "too near zero to tell"}, "rates": {"about": "By transition-state theory, at kT/h over the highest in free energy of the top and the two sides, with no tunnelling, diffusion or count of equivalent paths. Where two fragments meet, a constant is per site, and is to be multiplied by both coverages. The adsorbate's atoms vibrate harmonically on a rigid slab, with imaginary modes and those under 50 cm⁻¹ raised to that, which understates the entropy of what is loosely bound.", "°C": [200, 300, 400], "forward": {"rev-vdW-DF2_zero_point_change_to_the_top_eV": -0.14, "rev-vdW-DF2_prefactor_over_the_top_at_300_°C_per_s": "1.1e+13", "log10_rate_constant_per_s": {"rev-vdW-DF2": [4.9, 6.4, 7.4], "r²SCAN+rVV10": [3.4, 5.1, 6.3], "optB88-vdW": [4.5, 6.0, 7.1], "RPBE": [5.1, 6.6, 7.6], "range": [1.7, 1.5, 1.3], "range_without_RPBE": [1.5, 1.3, 1.1]}}, "backward": {"rev-vdW-DF2_zero_point_change_to_the_top_eV": -0.1, "rev-vdW-DF2_prefactor_over_the_top_at_300_°C_per_s": "2.7e+12", "log10_rate_constant_per_s": {"rev-vdW-DF2": [3.3, 4.9, 6.0], "r²SCAN+rVV10": [2.0, 3.8, 5.1], "optB88-vdW": [3.3, 4.9, 6.0], "RPBE": [3.2, 4.8, 6.0], "range": [1.3, 1.1, 0.9], "range_without_RPBE": [1.3, 1.1, 0.9]}}}, "in_rev-vdW-DF2": {"apart": {"CH3C(N)NC(CH2)CHO*": "C to 1 Cu (×2); O to 2 Cu; N to 3 Cu", "O*": "O to 3 Cu", "CH3C(N)NC(CH2)CO*": "C to 1 Cu; C to 2 Cu; O to 1 Cu; N to 3 Cu", "OH*": "O to 3 Cu"}, "along_the_path": {"before": {"eV_against_the_top_on_the_structures_mesh": -0.76, "parting_C5–H6_Å": 1.13, "forming_H6–O15_Å": 2.61, "bonded": "C to 1 Cu (×2); O to 1 Cu; N to 3 Cu; O to 3 Cu"}, "top": {"eV_against_the_top_on_the_structures_mesh": 0.0, "parting_C5–H6_Å": 1.36, "forming_H6–O15_Å": 1.3, "bonded": "C to 1 Cu (×2); O to 1 Cu; N to 3 Cu; O to 2 Cu"}, "after": {"eV_against_the_top_on_the_structures_mesh": -0.95, "parting_C5–H6_Å": 3.75, "forming_H6–O15_Å": 0.97, "bonded": "C to 1 Cu; C to 2 Cu; N to 3 Cu; O to 3 Cu"}}, "at_the_top": {"bonds_to_the_slab_Å": {"C1–Cu(s)": [2.17], "C5–Cu(s)": [2.13], "O7–Cu(s)": [2.07], "N14–Cu(s)": [1.9, 1.94, 1.95], "O15–Cu(s)": [1.9, 1.9]}, "own_bonds_Å": {"C1–C4": 1.42, "C4–C5": 1.5, "C5–H6": 1.36, "C5–O7": 1.28, "C4–N8": 1.34, "N8–C9": 1.31, "C9–C10": 1.5, "C9–N14": 1.36}, "bader_charge_e": -1.92, "bader_charges_e": {"C1": -0.14, "C4": 0.46, "C5": 0.5, "O7": -1.07, "N8": -1.17, "C9": 1.06, "C10": 0.03, "N14": -1.16, "O15": -0.98}, "work_function_eV": {"clean": 5.02, "with_it": 5.0}, "d_band_centre_of_the_bonded_atoms_when_clean_eV": -2.44, "largest_move_of_a_slab_atom_Å": 0.24, "wavenumbers_cm-1": "1410i 68 89 96 131 145 191 207 220 282 292 325 348 363 378 404 469 496 560 581 629 662 712 839 870 906 976 1009 1031 1167 1191 1263 1287 1327 1347 1357 1409 1419 1445 1504 2944 2983 2997 3057 3105", "structure_Å": "C1 0.00 0.00 2.30; H2 0.35 -0.90 2.80; H3 -1.09 0.11 2.24; C4 0.77 1.18 2.45; C5 0.21 2.44 1.88; H6 -1.13 2.65 1.74; O7 0.87 3.54 1.96; N8 1.95 1.19 3.10; C9 3.10 1.48 2.55; C10 4.28 1.76 3.43; H11 5.11 1.07 3.19; H12 4.66 2.78 3.23; H13 4.01 1.68 4.49; N14 3.28 1.47 1.20; O15 -2.28 3.15 1.40; Cu(s) 0.61 -0.10 0.22; Cu(s) -0.58 2.11 -0.07; Cu(s) 0.72 4.44 0.11; Cu(s) 4.59 2.22 0.04; Cu(s) 1.94 2.19 -0.03; Cu(s) 3.22 -0.10 0.07; Cu(s) -3.14 2.11 0.06; Cu(s) -1.88 4.46 0.08"}}, "run_times": ["a search for a fragment's poses with the learned potential PET-MAD (78 atoms): 732 s on 16 vCPUs (AMD EPYC).", "a search for a step's saddles with the learned potential PET-MAD (79 atoms): 898 s on 16 vCPUs (AMD EPYC).", "rev-vdW-DF2 search for a saddle and its ends in our DFT code, with the learned potential PET-MAD choosing the steps, 2 runs (79 atoms): 881 to 1,470 s each on 16 vCPUs (Intel Xeon).", "rev-vdW-DF2 relaxation of a slab in our DFT code (64 atoms): 33 s on 16 vCPUs (AMD EPYC).", "rev-vdW-DF2 single point on a slab in our DFT code, with a search for lower electronic states, 3 runs (64 to 79 atoms): 61 to 432 s each on 16 vCPUs (AMD EPYC, Intel Xeon).", "r²SCAN+rVV10 single point on a slab in our DFT code, with a search for lower electronic states, 2 runs (64 to 79 atoms): 143 to 156 s each on 16 vCPUs (AMD EPYC).", "optB88-vdW single point on a slab in our DFT code, with a search for lower electronic states, 2 runs (64 to 79 atoms): 51 to 126 s each on 16 vCPUs (AMD EPYC, Intel Xeon).", "RPBE single point on a slab in our DFT code, with a search for lower electronic states, 2 runs (64 to 79 atoms): 42 to 75 s each on 16 vCPUs (AMD EPYC).", "searches for saddles and their ends with a learned potential, and not DFT (79 atoms): 23 s on one shared H100.", "rev-vdW-DF2 force constants of an adsorbate by finite differences in our DFT code, 3 runs (79 atoms): 705 to 1,378 s each on 16 vCPUs (AMD EPYC, Intel Xeon)."]}